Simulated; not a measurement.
{"formula": "SnS2", "space_group": "P-3m1", "property": "an insulator's onset of absorption, refractive index and limiting solar efficiency", "method": {"name": "an absorption spectrum, starting from the crystal as relaxed in r²SCAN+rVV10", "program": "dft", "settings": {"gap": "own", "wavelength": 589, "thickness": 500}, "run_in": "r²SCAN+rVV10", "by_quantity": ["optical gap: r²SCAN+rVV10 with independent particles and r²SCAN+rVV10's gap, where absorption reaches 1 per μm; by direct transitions alone, 0.51 eV above the indirect gap", "birefringence: r²SCAN+rVV10 with independent particles and r²SCAN+rVV10's gap, at 589 nm; in size", "birefringence: r²SCAN+rVV10 with independent particles and r²SCAN+rVV10's gap, at long wavelengths; in size", "electronic permittivity: r²SCAN+rVV10 with independent particles and r²SCAN+rVV10's gap; a mean over directions", "refractive index: r²SCAN+rVV10 with independent particles and r²SCAN+rVV10's gap, at 589 nm; a mean over directions", "refractive index: r²SCAN+rVV10 with independent particles and r²SCAN+rVV10's gap, at long wavelengths; a mean over directions"], "in_general": "Direct transitions are summed as independent particles, usually on r²SCAN's bands, and all are moved by one shift, to the chosen method's least direct gap. Excitons, local fields, phonons and spin–orbit coupling are left out. Abbe numbers are typically a quarter too high, and absorption near the edge is often only half the measured. The DFT code gives the shifted dielectric function and the gap's transitions, from few k-points, since it interpolates by k·p theory. Our own scripts work out the absorption, indices, Kane energy and a film's limiting efficiency under NREL's ASTM G173 spectrum."}, "notes": ["Local fields would lower the index and the absorption most for light polarised perpendicular to its layers."], "values": {"photon_energy_at_which_absorption_reaches_1_per_μm_in_eV": "2.24 (by direct transitions alone, 0.51 eV above the indirect gap)", "height_of_the_onset_of_absorption_above_the_band_gap_in_eV": 0.51, "Kane_energy_of_the_transition_across_the_least_direct_gap_in_eV": 0.19, "spread_of_the_onset_of_absorption_between_polarisations_in_eV": 0.04, "absorption_coefficient_at_589_nm_in_per_μm": 0, "limiting_solar_efficiency_of_a_film_500_nm_thick_in_%": 12.9, "refractive_index_at_589_nm": 3.09, "refractive_index_at_589_nm_if_that_lies_below_the_direct_gap": 3.09, "long-wave_refractive_index_by_independent_particles": 2.75, "electronic_permittivity_by_independent_particles": 7.57, "birefringence_at_589_nm": 0.04, "birefringence_at_589_nm_if_that_lies_below_the_direct_gap": 0.04, "long-wave_birefringence_by_independent_particles": 0.128, "Abbe_number": null}, "structure": {"cell": {"a": 3.661, "c": 5.965}, "sites": [["Sn", "1a", 0, 0, 0], ["S", "2d", "1/3", "2/3", 0.2455]], "relaxed_in": "r²SCAN+rVV10", "starting_structure": "a measured one from the Crystallography Open Database"}, "notes_on_the_results": {"notes": ["Optical spectrum by independent particles, in the DFT code with r²SCAN+rVV10, without excitons, local fields, phonons or spin–orbit coupling. The least direct gap is the same as in r²SCAN+rVV10, 2.20 eV. The band gap in r²SCAN+rVV10 is 1.73 eV, and without phonons nothing is absorbed between the two.", "The transition across r²SCAN+rVV10's least direct gap, at a point near k = (0, 0.46, 0.24), is weak: its Kane energy 2|p|²/m is 0.19 eV, as a mean over polarisations (0.29 across c and 0.00 along c). The first one at that point whose mean Kane energy is 1 eV or more lies 2.09 eV higher.", "Averaged over polarisations, absorption reaches 1 per μm (10⁴ cm⁻¹) at 2.24 eV, which is 0.51 eV above the band gap of 1.73 eV, and 10 per μm at 2.61 eV. At 589 nm (2.10 eV) there is none.", "The polarisations' onsets lie close together: their spread, from where one reaches 1 per μm to where all do, is 0.04 eV.", "Up to 9 eV, the mean ε₂ has peaks of 4.1 at 3.3 eV, 11 at 4.6 eV and 14 at 6.0 eV.", "With the ions held, the mean permittivity is 7.57 in the static limit, for a long-wave index of 2.75 and a birefringence of 0.128. At 589 nm the mean refractive index is 3.09 (3.11 across c and 3.07 along c), with a birefringence of 0.040. The mean index rises by 0.3045 from 656 to 486 nm, for an Abbe number of 6.9, which doesn't count, since the crystal absorbs at or near those wavelengths.", "Sunlight (AM1.5G) offers 21.6 mA/cm² above the band gap of 1.73 eV, of which a film 500 nm thick on a mirror, with no reflection at its front, absorbs 9.9 by direct transitions. With only the radiative loss of a perfect absorber with that gap, the film's efficiency would be 12.9%."]}, "run_times": {"this_calculation": ["r²SCAN+rVV10 single point with independent-particle optics, 2 runs (3 atoms, 288 k-points): 4 s (1 k-point for the optics, 6 empty bands) and 12 s (14 empty bands) on 4 vCPUs (Intel Xeon)."]}}